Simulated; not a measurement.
{"formula": "ZnSe", "space_group": "F-43m", "property": "the cohesive energy", "method": {"name": "diffusion Monte Carlo on cohesion, starting from the crystal as relaxed in r²SCAN", "program": "QMCPACK 4.4.0; Quantum ESPRESSO 7.5", "as_run": ["QMCPACK calculated the energy by diffusion Monte Carlo, with the nodes of LDA's orbitals, for the structure that r²SCAN relaxed, and moved no atom."], "by_quantity": ["cohesive energy: diffusion Monte Carlo"], "in_general": "Fixed-node diffusion Monte Carlo on LDA's orbitals with ccECP pseudopotentials, extrapolated from two supercells and two time steps, without vibrations or spin–orbit coupling. In our tests this set-up missed twelve simple crystals' measurements without zero-point energy (Goldzak et al., 2022) by 0.05 eV per atom on average and 0.12 at most. r²SCAN's average was 0.06. This set-up missed some compounds of Ti or later groups' metals by up to 0.8. Quantum ESPRESSO gives the crystal's orbitals and size corrections, and QMCPACK its energy. The free atoms are QMCPACK's on PySCF's orbitals, or PySCF's alone for H, Li, Be, Na and Mg. Our own scripts extrapolate the energies.", "caveats": ["Spin–orbit coupling, which is left out, lowers the free atoms by about 0.06 eV per atom, by measured or calculated levels, so the cohesive energy of ZnSe is too high by up to about that much, here and in a functional alike.", "The error is that of the walks' statistics and of the extrapolation from two supercells to an endless crystal, with an allowance for the fixed nodes and the pseudopotentials. That allowance, 0.06 eV per atom, mostly cancels between two forms of one formula. But a run scatters by about 0.02, or about its statistical error where that is larger, and such scatter doesn't cancel."]}, "notes": ["QMCPACK calculated the energy by diffusion Monte Carlo, with the nodes of LDA's orbitals, for the structure that r²SCAN relaxed, and moved no atom.", "The error is that of the walks' statistics and of the extrapolation from two supercells to an endless crystal, with an allowance for the fixed nodes and the pseudopotentials. That allowance, 0.06 eV per atom, mostly cancels between two forms of one formula. But a run scatters by about 0.02, or about its statistical error where that is larger, and such scatter doesn't cancel. The statistical error is a chosen aim, which longer walks would lower."], "structure": {"cell": {"a": 5.666}, "sites": [["Zn", "4a", 0, 0, 0], ["Se", "4c", 0.25, 0.25, 0.25]], "relaxed_in": "r²SCAN", "starting_structure": "a measured one from the Crystallography Open Database"}, "values": {"cohesive_energy_by_diffusion_Monte_Carlo_in_eV_per_atom": 2.75, "correction_by_diffusion_Monte_Carlo_to_the_cohesive_energy_in_eV_per_atom": -0.1}, "notes_on_the_results": {"notes": ["Cohesive energy by diffusion Monte Carlo: 2.75 ± 0.09 eV per atom, from free atoms with the same pseudopotentials, without zero-point motion.", "r²SCAN itself gives 2.85 eV per atom, so the correction by diffusion Monte Carlo is −0.10 ± 0.09.", "The walks were in supercells of 4 and 18 atoms at a time step of 0.025 Ha⁻¹, and in the smaller at 0.05 too. Their cohesive energies were first corrected in LDA, by −0.125 and −0.017 eV per atom for their k-points, and by −1.609 and −0.358 for their size, after Kwee, Zhang and Krakauer (2008). The extrapolation to an endless crystal then changes the larger's by +0.040, and that to no time step by −0.120. The walks' statistics alone give an error of 0.039. Spin–orbit coupling, which is left out, lowers the free atoms by about 0.06 eV per atom, by measured or calculated levels, so the cohesive energy of ZnSe is too high by up to about that much, here and in a functional alike."], "on_the_method": {"uncertainty_of_the_calculation": {"cohesive energy": "0.09 eV per atom"}}}, "run_times": {"this_calculation": ["Quantum ESPRESSO, LDA ground states without and with the KZK finite-size correction (2 atoms, 288 k-points, 430 Ry cutoff): 2.2 min on 16 vCPUs (AMD EPYC)."]}}